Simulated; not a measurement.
{"formula": "Y4Ru3Pd", "space_group": "P4/mmm", "property": "orbital make-up of the electronic states", "method": {"name": "r²SCAN, with Löwdin's projections of the states", "program": "our DFT code", "known_error": "In our tests on 61 crystals, our DFT code and VASP agreed within 0.05 eV on a centre and 1 point on a share nine times in ten, but another choice of orbitals often changes a share by 10 to 60% of itself, and typically moves a centre by 0.1 eV, or by 0.3 for an early metal's d and 0.7 for a metal's p."}, "notes": ["Our DFT code projects the states on free atoms' orbitals, made orthogonal by Löwdin's method, and our own script averages over energy, so counts and shares are approximate.", "A shell's centre is the mean energy of the middle 80% of its filled states, over all its element's atoms, and its marks are the means around their 10% and 90% points. Its count includes its share of the bonds, so a formally empty shell has one too.", "Energies are from the Fermi level, and states are counted down to −12 eV, or −17 for Y 4d. A shell may have gaps between its marks, so its centre is a mean and needn't be a level. Weight in a distant band can pull a mark far out, and the centre too.", "Densities of states are of both spins, and are converged to about 5%, except beside narrow peaks and in dips. Those at the Fermi level are averaged over about 0.1 eV, so beside a steep edge they take in its tail.", "The rest of the states lies in shells that aren't named, such as most elements' outer s, or in no orbital, as between the atoms. Most metals' empty p shells aren't projected on, so their neighbours' counts and shares take in part of that weight.", "The d shell of Y is wide enough to take in part of the neighbours' states, so its weight in the filled states and at the Fermi level can be too high."], "caution": "The crystal's structure or ground state is in some doubt; see the notes after the results.", "structure": {"cell": {"a": 4.83, "c": 6.823}, "sites": [["Y", "4i", 0, 0.5, 0.2452], ["Ru", "1a", 0, 0, 0], ["Ru", "1b", 0, 0, 0.5], ["Ru", "1c", 0.5, 0.5, 0], ["Pd", "1d", 0.5, 0.5, 0.5]], "relaxed_in": "r²SCAN", "starting_structure": "a calculated one from the Alexandria database"}, "values": {"filled_shells": {"Y 4d": {"electrons_per_atom": 2.0, "centre_eV": -1.9, "lower_mark_eV": -3.4, "upper_mark_eV": -0.5}, "Ru 4d": {"electrons_per_atom": 7.5, "centre_eV": -1.42, "lower_mark_eV": -2.6, "upper_mark_eV": -0.6}, "Pd 4d": {"electrons_per_atom": 9.3, "centre_eV": -3.3, "lower_mark_eV": -3.7, "upper_mark_eV": -2.0}}, "states_at_the_fermi_level_per_eV_per_atom": 0.49, "mean_states_per_eV_per_atom_in_ranges_from_the_fermi_level": {"−1.5 to 0 eV": 1.56, "−0.3 to 0 eV": 0.61, "0 to 0.3 eV": 0.42, "0 to 1.5 eV": 0.41}, "shares_at_the_fermi_level_percent": {"Y 4d": 40, "Ru 4d": 31, "Pd 4d": 5, "the rest": 24}, "states_at_the_fermi_level_per_eV_per_atom_of_its_element": {"Y 4d": 0.39, "Ru 4d": 0.4, "Pd 4d": 0.19}}, "ground_state": {"method": "r²SCAN", "program": "our DFT code", "energy_above_hull_meV_per_atom": 18, "magnetic_order": "none"}, "notes_on_the_results": {"notes": ["Within 1.5 eV of the Fermi level the density of states, per eV and atom and averaged over about 0.1 eV, is highest (2.70) at −1.30 eV. It stays above half of that from −1.53 to −0.53 eV, which reaches beyond those 1.5 eV. Within 1.5 eV of the Fermi level it is lowest (0.23) at +0.55 eV.", "The remaining notes are on the crystal's structure and ground state.", "Another structure of this formula, one built by analogy with a form of Y₄PdAg₃, in space group P4/mmm too but with its atoms arranged differently, lies 6 meV per atom below the crystal."]}, "run_times": {"this_property": ["Our DFT code, r²SCAN single point with density of states (8 atoms, 320 k-points, 1,960-point k-mesh for the density of states): 18 s on 16 vCPUs (AMD EPYC)."]}}